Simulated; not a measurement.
{"formula": "Ni2GaO4", "space_group": "Fd-3m", "property": "shifts of the vibrations at Γ with pressure", "method": {"name": "harmonic modes at Γ, from force constants by displacements in r²SCAN+U, in cells with 2% less and more volume, with the shape and atoms relaxed, in the same magnetic order", "program": "The DFT code, with our own scripts for the modes and their slopes", "known_error": "In our only test on a metal, Sb, the slope was nearly twice the measured one, while in 14 insulators without moments, half of 62 measured slopes, all under 10 cm⁻¹ per GPa, were met within 0.4."}, "notes": ["A Grüneisen parameter is −d ln ν/d ln V, and a slope is that times the frequency over the bulk modulus, both at zero pressure and 0 K.", "In our tests, two codes' Grüneisen parameters differed by up to 0.15 for lines above 170 cm⁻¹, and mostly by up to 0.4 for those from 90 to 150, and none under 90 was compared. For a line near 90 cm⁻¹ that pressure softens fast, they were −5.9 and −4.4.", "In our tests on 20 non-magnetic metals in r²SCAN, 1.5 times the k-points along each axis changed the highest line's Grüneisen parameter by 3% or less in 18, and by 10 and 14% in the other two.", "The k-points can move a metal's low modes far: in our tests a denser mesh raised one by half in one metal, and made a large imaginary one real in another.", "The remaining notes are on the crystal's structure and ground state.", "r²SCAN+U can choose the wrong magnetic order, or give one to a crystal that really has none."], "caution": "Some of these results are doubtful; see the notes after them.", "structure": {"origin_choice": 2, "cell": {"a": 8.224}, "sites": [["Ni", "16c", 0, 0, 0], ["Ga", "8b", 0.375, 0.375, 0.375], ["O", "32e", 0.2439, 0.2439, 0.2439]], "relaxed_in": "r²SCAN+U (U = 2.4 eV on Ni)", "starting_structure": "a calculated one from the Open Quantum Materials Database"}, "values": {"highest_mode_slope_cm-1_per_GPa": 5.2, "highest_mode_gruneisen_parameter": 1.53, "least_gruneisen_parameter_of_modes_from_50_cm-1": -0.44, "modes": [{"frequency_cm-1": 146, "symmetry": "T2g", "allowed_in": "Raman", "gruneisen_parameter": 0.2, "slope_cm-1_per_GPa": 0.2, "kinetic_energy_and_motion": "Ga 67%, O 33%"}, {"frequency_cm-1": 185, "symmetry": "T2u", "allowed_in": "neither Raman nor infrared", "gruneisen_parameter": 0.41, "slope_cm-1_per_GPa": 0.4, "kinetic_energy_and_motion": "Ni 86%"}, {"frequency_cm-1": 192, "symmetry": "T1u", "allowed_in": "infrared", "gruneisen_parameter": -0.01, "slope_cm-1_per_GPa": 0.0, "kinetic_energy_and_motion": "Ni 44%, Ga 40%, O 16%"}, {"frequency_cm-1": 243, "symmetry": "T1g", "allowed_in": "neither Raman nor infrared", "gruneisen_parameter": -0.44, "slope_cm-1_per_GPa": -0.5, "kinetic_energy_and_motion": "O 100%"}, {"frequency_cm-1": 264, "symmetry": "Eu", "allowed_in": "neither Raman nor infrared", "gruneisen_parameter": 1.17, "slope_cm-1_per_GPa": 1.5, "kinetic_energy_and_motion": "Ni 97%"}, {"frequency_cm-1": 290, "symmetry": "Eg", "allowed_in": "Raman", "gruneisen_parameter": 0.82, "slope_cm-1_per_GPa": 1.2, "kinetic_energy_and_motion": "O 100%"}, {"frequency_cm-1": 330, "symmetry": "T1u", "allowed_in": "infrared", "gruneisen_parameter": 1.46, "slope_cm-1_per_GPa": 2.4, "kinetic_energy_and_motion": "Ni 74%, Ga 25%"}, {"frequency_cm-1": 376, "symmetry": "T2g", "allowed_in": "Raman", "gruneisen_parameter": 0.4, "slope_cm-1_per_GPa": 0.7, "kinetic_energy_and_motion": "O 74%, Ga 26%"}, {"frequency_cm-1": 379, "symmetry": "A2u", "allowed_in": "neither Raman nor infrared", "gruneisen_parameter": 1.25, "slope_cm-1_per_GPa": 2.3, "kinetic_energy_and_motion": "Ni 98%"}, {"frequency_cm-1": 436, "symmetry": "T2u", "allowed_in": "neither Raman nor infrared", "gruneisen_parameter": 1.61, "slope_cm-1_per_GPa": 3.5, "kinetic_energy_and_motion": "O 86%"}, {"frequency_cm-1": 468, "symmetry": "T1u", "allowed_in": "infrared", "gruneisen_parameter": 1.61, "slope_cm-1_per_GPa": 3.7, "kinetic_energy_and_motion": "O 68%, Ni 31%"}, {"frequency_cm-1": 493, "symmetry": "Eu", "allowed_in": "neither Raman nor infrared", "gruneisen_parameter": 1.32, "slope_cm-1_per_GPa": 3.2, "kinetic_energy_and_motion": "O 97%"}, {"frequency_cm-1": 519, "symmetry": "T2g", "allowed_in": "Raman", "gruneisen_parameter": 1.81, "slope_cm-1_per_GPa": 4.6, "kinetic_energy_and_motion": "O 93%; stretches Ga–O"}, {"frequency_cm-1": 605, "symmetry": "T1u", "allowed_in": "infrared", "gruneisen_parameter": 1.92, "slope_cm-1_per_GPa": 5.7, "kinetic_energy_and_motion": "O 89%; stretches Ga–O"}, {"frequency_cm-1": 683, "symmetry": "A2u", "allowed_in": "neither Raman nor infrared", "gruneisen_parameter": 1.58, "slope_cm-1_per_GPa": 5.3, "kinetic_energy_and_motion": "O 98%; stretches Ga–O"}, {"frequency_cm-1": 689, "symmetry": "A1g", "allowed_in": "Raman", "gruneisen_parameter": 1.53, "slope_cm-1_per_GPa": 5.2, "kinetic_energy_and_motion": "O 100%; stretches Ga–O"}], "bulk_modulus_GPa": 203}, "ground_state": {"method": "r²SCAN+U", "program": "dft", "energy_above_hull_meV_per_atom": 14, "magnetic_order": "ferromagnetic"}, "notes_on_the_results": {"notes": ["If it's really a metal, free electrons largely hide the infrared lines.", "A separate calculation of its harmonic spectrum, by frozen waves, found no imaginary mode at its own wavevectors.", "The remaining notes are on the crystal's structure and ground state.", "Learned potentials relaxed some other structures of this formula and put them higher, and DFT didn't calculate them, so one may still be lower.", "The crystal comes out as a metal with its U, which suits insulators: a U favours moments, and an order of charges or orbitals that would open a gap can be missed."]}, "run_times": {"this_property": ["r²SCAN+U relaxation in a fixed cell, 3 runs (14 atoms, 9×9×9 k-mesh, spin-polarised, 3 steps): 12 to 15 s each on 16 vCPUs (AMD EPYC), summing to 41 s.", "r²SCAN+U finite-difference Γ-point phonons with their ground state, 3 runs (14 atoms, 9×9×9 k-mesh, spin-polarised): 3.2 to 5.3 min each on 16 vCPUs (AMD EPYC), summing to 12 min.", "Together these used 3.5 vCPU-hours."]}}